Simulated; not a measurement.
{"step": "CH4* → CH3* + H*", "covered_by": "CH3*, 8 in the cell, or 7.4 a nm²", "face": "RuAl(100)", "about": "Part of a network of reactions for the thermal atomic layer deposition of RuAl on itself. The slab was cut from the crystal at rev-vdW-DF2's lattice (a = 2.993 Å), and is 8.8 Å thick, with its lowest 57% of atoms held and Al outermost. In rev-vdW-DF2 it had the lowest surface energy of 8 endings of 5 low-index faces that aren't polar, each in its smallest cell, at chemical potentials midway between those of the film's equilibria with its two neighbouring solids. In rev-vdW-DF2's tests of this slab with Cl, CO and an adatom, a finer k-mesh than the energies' moved an energy of adsorption by up to 0.02 eV (0.9%), a wider cell (where the site was the same) by 0.02 eV (0.9%), and more held layers by 0.02 eV (1.2%), where the percentages are of those energies' mean size.", "method": "Plane-wave PAW DFT in our DFT code. rev-vdW-DF2 made the structures and vibrations, from starts that learned potentials proposed, and r²SCAN+rVV10, optB88-vdW and RPBE are single points on those structures. optB88-vdW is close kin to rev-vdW-DF2, so their agreement shows little. RPBE has no dispersion, so it binds large fragments too weakly, to the slab and to each other. A star marks what is adsorbed. Energies are electronic, with no zero-point energy unless they say so. PET-MAD ran with D3 dispersion. The slab is Al48Ru36, with its lowest 48 atoms held, in a cell of 1.07 nm² by 27.5 Å, with a dipole correction. Its k-mesh is 2×2 shifted for structures and 3×3 for energies, which are extrapolated from a Gaussian smearing of 0.2 eV. Each energy had a search for lower electronic states. rev-vdW-DF2's also tested for a magnet, and the other methods have spin only where it found one. In a bond or a structure the slab's atoms are marked (s) and the layer's (l), and z is from the slab's highest atom under the layer alone. Atoms count as bonded within 1.22 times the sum of their covalent radii plus 0.1 Å, and hollows of different stacking aren't told apart. Wavenumbers are with the slab held still, so by the reduced mass the stretch of a bond to one of its atoms is too low, by up to about half where that atom is much the lighter. The layer is held still too, so the stretch of a heavy atom's bond to one of its light atoms can be several times too low. The layer's copies are spectators, and whatever the equation names is added to them. Every structure has that same count, which stay whole on the slab but are arranged anew, and its energy is taken against the layer alone, as its own search arranged it, which needn't be the lowest way. What is added can squeeze the spectators into the rest of a small cell, which can cost more than on a wide face at this coverage. Only a metal atom that is added, bare or in a complex, may bond to spectators, and not if one of its ligands is their like. Any other bond to one counts as another species, and so as another step. Whether such a layer would form, or last at a process's temperature, isn't tested here. Each reactant and product is at its lowest found, in a cell of its own with the whole layer.", "the_layer_alone_in_rev-vdW-DF2": {"copies_by_their_bonds": {"C to 1 Al": 8}}, "search": "The learned potential PET-MAD began 18 scans and 40 guesses with the bonds half made, tried tops in 112 further arrangements of the spectators, and refined the lowest. DFT tried 3 of its lowest paths, and a lower one may exist. Moves between sites, of the spectators too, are taken to be faster than the step.", "known_errors": ["Against 15 barriers of small molecules on Ru, Rh, Ir and NiAl, derived from measurements (three are those of functionals that match molecular beams, one of them RPBE), the mean absolute error was 0.41 eV (46% of the mean size) in rev-vdW-DF2, 0.50 (55%) in r²SCAN+rVV10, 0.35 (39%) in optB88-vdW and 0.16 (18%) in RPBE. On average rev-vdW-DF2 put the 7 from the gas 0.56 eV (77%) too low, the 5 splittings on the surface 0.29 eV (31%) too low and the 3 recombinations 0.28 eV (22%) too high. In rev-vdW-DF2, 29 differences between them of over 0.2 eV (0.87 on average) were 58% off, and 86% had the right sign. So rev-vdW-DF2 missed our pass mark (0.2 eV and 25%, with differences under 50% off and 85% right in sign). RPBE met it. Trends between faces are barely tested. No measured case had a halogen, a precursor or a large ligand, or was on Mo or a silicide.", "That check is of clean faces. Among spectators only two values were checked, water's binding among O on Ru and CO's barrier to burning among O on Rh (with 0.44 of a layer, against the measured 0.5), and the mean absolute error was 0.18 eV (20% of the mean size) in rev-vdW-DF2, 0.33 (37%) in r²SCAN+rVV10, 0.18 (21%) in optB88-vdW and 0.27 (30%) in RPBE. These are too few for a pass.", "A lower arrangement may exist. A fragment that is no step's reactant has seldom had such a start.", "Of 161 random states and tops on covered faces, a search twice as long from another seed found one lower by over 0.1 eV for 29 (18%), by 1.12 eV at most, and only a higher one for 25. It found one for 1 of the 2 that had none.", "In 14 random cases with no spin in the narrower cells, VASP's r²SCAN+rVV10 gave the saddles' heights over their two ends within 0.008 eV of this program's on average (1.0% of their mean size), and 0.04 eV at worst."], "outcome": "The top is a saddle that was converged on DFT's forces, with a negative curvature along its mode. DFT relaxations from its two sides gave the structures before and after it. Those could stop at 0.05 eV/Å, so either may be a shelf and no true minimum.", "top_above_the_reactants_eV": {"covered": {"rev-vdW-DF2": 1.79, "r²SCAN+rVV10": 1.73, "optB88-vdW": 1.89, "RPBE": 2.52, "range": "0.79 eV, 40% of their mean size (0.16 eV without RPBE)"}, "clean": {"rev-vdW-DF2": 1.49, "r²SCAN+rVV10": 1.54, "optB88-vdW": 1.56, "RPBE": 1.74}}, "top_above_the_free_molecule_eV": {"covered": {"rev-vdW-DF2": 1.67, "r²SCAN+rVV10": 1.61, "optB88-vdW": 1.72, "RPBE": 2.56, "range": "0.95 eV, 50% of their mean size (0.11 eV without RPBE)", "signs": "agree"}, "clean": {"rev-vdW-DF2": 1.38, "r²SCAN+rVV10": 1.41, "optB88-vdW": 1.41, "RPBE": 1.78}}, "top_above_the_products_eV": {"covered": {"rev-vdW-DF2": 1.09, "r²SCAN+rVV10": 1.13, "optB88-vdW": 1.14, "RPBE": 1.07, "range": "0.07 eV, 6% of their mean size (0.05 eV without RPBE)"}, "clean": {"rev-vdW-DF2": 1.46, "r²SCAN+rVV10": 1.28, "optB88-vdW": 1.63, "RPBE": 1.6}}, "reaction_energy_eV": {"covered": {"rev-vdW-DF2": 0.7, "r²SCAN+rVV10": 0.6, "optB88-vdW": 0.75, "RPBE": 1.45, "range": "0.85 eV, 97% of their mean size (0.15 eV without RPBE)", "signs": "agree"}, "clean": {"rev-vdW-DF2": 0.03, "r²SCAN+rVV10": 0.25, "optB88-vdW": -0.07, "RPBE": 0.14}}, "rise_of_the_top_from_the_clean_face_eV": {"rev-vdW-DF2": 0.29, "r²SCAN+rVV10": 0.21, "optB88-vdW": 0.31, "RPBE": 0.78, "range": "0.57 eV, 143% of their mean size (0.10 eV without RPBE)", "signs": "agree"}, "rates": {"about": "By transition-state theory, at kT/h over the highest in free energy of the top and the two sides, with no tunnelling, diffusion or count of equivalent paths. Where two fragments meet, a constant is per site, and is to be multiplied by both coverages. The adsorbate's atoms vibrate harmonically on a rigid slab, with imaginary modes and those under 50 cm⁻¹ raised to that, which understates the entropy of what is loosely bound. They leave out the layer's own vibrations and the entropy of its arrangements.", "°C": [200, 300, 400], "forward": {"rev-vdW-DF2_zero_point_change_to_the_top_eV": -0.12, "rev-vdW-DF2_prefactor_over_the_top_at_300_°C_per_s": "6.0e+09", "log10_rate_constant_per_s": {"rev-vdW-DF2": [-7.9, -4.8, -2.7], "r²SCAN+rVV10": [-7.3, -4.4, -2.3], "optB88-vdW": [-8.9, -5.7, -3.4], "RPBE": [-15.7, -11.3, -8.2], "range": [8.4, 6.9, 5.9], "range_without_RPBE": [1.6, 1.3, 1.1]}}, "backward": {"rev-vdW-DF2_zero_point_change_to_the_top_eV": -0.05, "rev-vdW-DF2_prefactor_over_the_top_at_300_°C_per_s": "1.0e+13", "log10_rate_constant_per_s": {"rev-vdW-DF2": [1.9, 3.9, 5.3], "r²SCAN+rVV10": [1.5, 3.5, 5.0], "optB88-vdW": [1.4, 3.4, 4.9], "RPBE": [2.1, 4.1, 5.4], "range": [0.7, 0.7, 0.5], "range_without_RPBE": [0.5, 0.5, 0.4]}}, "from_the_gas": {"about": "Of an ideal gas that is trapped at every collision, and then either leaves or takes this step, on 15 sites a nm². It assumes a free way to where the path begins, which may be a ready hole in the layer, so the real chance may be orders of magnitude lower.", "collisions_per_site_and_s_at_10_Pa": [20000.0, 18000.0, 17000.0], "log10_chance_per_collision_if_the_way_in_is_free": {"rev-vdW-DF2": [-19.5, -16.4, -14.3], "r²SCAN+rVV10": [-18.8, -15.9, -13.8], "optB88-vdW": [-20.0, -16.9, -14.7], "RPBE": [-28.9, -24.3, -20.9], "range": [10.1, 8.4, 7.1], "range_without_RPBE": [1.2, 1.0, 0.9]}}}, "in_rev-vdW-DF2": {"apart": {"CH4*": "it lies clear of the slab", "CH3*": "C to 1 Al", "H*": "H to 1 Ru"}, "along_the_path": {"before": {"eV_against_the_top_on_the_structures_mesh": -1.55, "parting_C1–H3_Å": 1.1, "bonded": "it lies clear of the slab"}, "top": {"eV_against_the_top_on_the_structures_mesh": 0.0, "parting_C1–H3_Å": 1.54, "bonded": "C to 1 Al; H to 1 Al"}, "after": {"eV_against_the_top_on_the_structures_mesh": -1.06, "parting_C1–H3_Å": 2.6, "bonded": "C to 1 Al; H to 1 Ru"}}, "at_the_top": {"bonds_to_the_slab_Å": {"C1–Al(s)": [2.16], "H3–Al(s)": [1.78]}, "own_bonds_Å": {"C1–H2": 1.1, "C1–H4": 1.1, "C1–H5": 1.1}, "bader_charge_e": -0.53, "bader_charges_e": {"C1": -0.54, "H2": 0.01, "H3": -0.12, "H4": 0.06, "H5": 0.06}, "work_function_eV": {"the_layer_alone": 5.18, "with_it": 5.09}, "wavenumbers_cm-1": "1394i 181 223 241 362 488 692 907 1122 1331 1384 1475 2931 3019 3049", "to_the_nearest_spectators_Å": ["H2–H(l) 2.06", "H5–H(l) 2.15", "H5–H(l) 2.18"], "structure_Å": "C1 0.00 0.00 1.79; H2 0.38 -1.02 1.91; H3 -0.90 0.07 0.54; H4 0.69 0.71 2.28; H5 -0.95 0.10 2.32; Al(s) 0.67 0.47 -0.21; H(l) 0.42 -3.04 2.34; H(l) -2.52 1.57 2.46; H(l) -2.63 -1.30 2.30"}}, "run_times": ["a search for a fragment's layers with the learned potential PET-MAD (140 atoms): 3,608 s on 16 vCPUs (AMD EPYC).", "anneals by molecular dynamics, and relaxations with a learned potential, and not DFT (116 atoms): 127 s on one shared H100.", "relaxations with a learned potential, and not DFT (116 atoms): 1 s on one shared H100.", "rev-vdW-DF2 relaxation of a slab in our DFT code, 5 runs (116 atoms): 62 to 194 s each on 16 vCPUs (AMD EPYC, Intel Xeon).", "rev-vdW-DF2 single point on a slab in our DFT code, with a search for lower electronic states, 4 runs (116 to 121 atoms): 30 to 799 s each on 16 vCPUs (AMD EPYC, Intel Xeon).", "a search for a fragment's poses with the learned potential PET-MAD (89 atoms): 87 s on 16 vCPUs (AMD EPYC).", "a search for a step's saddles with the learned potential PET-MAD, 2 runs (89 to 121 atoms): 787 to 2,483 s each on 16 vCPUs (AMD EPYC).", "a search for a fragment's poses among spectators with the learned potential PET-MAD (121 atoms): 716 s on 16 vCPUs (Intel Xeon).", "rev-vdW-DF2 search for a saddle and its ends in our DFT code, with the learned potential PET-MAD choosing the steps (121 atoms): 786 s on 16 vCPUs (AMD EPYC).", "r²SCAN+rVV10 single point on a slab in our DFT code, with a search for lower electronic states, 2 runs (116 to 121 atoms): 159 to 215 s each on 16 vCPUs (AMD EPYC, Intel Xeon).", "optB88-vdW single point on a slab in our DFT code, with a search for lower electronic states, 2 runs (116 to 121 atoms): 42 to 79 s each on 16 vCPUs (AMD EPYC).", "RPBE single point on a slab in our DFT code, with a search for lower electronic states, 2 runs (116 to 121 atoms): 33 to 66 s each on 16 vCPUs (AMD EPYC, Intel Xeon).", "rev-vdW-DF2 force constants of an adsorbate by finite differences in our DFT code (121 atoms): 389 s on 16 vCPUs (AMD EPYC)."]}